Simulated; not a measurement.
{"formula": "SrMgAg2Sn2", "space_group": "P-3m1", "property": "orbital make-up of the electronic states", "method": {"name": "r²SCAN, with Löwdin's projections of the states", "program": "our DFT code", "known_error": "In our tests on 61 crystals, our DFT code and VASP agreed within 0.05 eV on a centre and 1 point on a share nine times in ten, but another choice of orbitals often changes a share by 10 to 60% of itself, and typically moves a centre by 0.1 eV, or by 0.3 for an early metal's d and 0.7 for a metal's p."}, "notes": ["Our DFT code projects the states on free atoms' orbitals, made orthogonal by Löwdin's method, and our own script averages over energy, so counts and shares are approximate.", "A shell's centre is the mean energy of the middle 80% of its filled states, over all its element's atoms, and its marks are the means around their 10% and 90% points. Its count includes its share of the bonds, so a formally empty shell has one too.", "Energies are from the Fermi level, and states are counted down to −12 eV, or −17 for Sn 5s and Sn 5p. A shell may have gaps between its marks, so its centre is a mean and needn't be a level. Weight in a distant band can pull a mark far out, and the centre too.", "Densities of states are of both spins, and are converged to about 5%, except beside narrow peaks and in dips. Those at the Fermi level are averaged over about 0.1 eV, so beside a steep edge they take in its tail.", "The rest of the states lies in shells that aren't named, such as most elements' outer s, or in no orbital, as between the atoms. Most metals' empty p shells aren't projected on, so their neighbours' counts and shares take in part of that weight.", "The empty d shell of Sr is projected on for the shares, and not for the counts.", "The d shell of Sr is wide enough to take in part of the neighbours' states, so its weight at the Fermi level can be too high.", "These states are calculated without spin–orbit coupling, which would split Sn 5p."], "structure": {"cell": {"a": 4.694, "c": 7.755}, "sites": [["Sr", "1a", 0, 0, 0], ["Mg", "1b", 0, 0, 0.5], ["Ag", "2d", "1/3", "2/3", 0.3434], ["Sn", "2d", "1/3", "2/3", 0.7317]], "relaxed_in": "r²SCAN", "starting_structure": "a calculated one from the Alexandria database"}, "values": {"filled_shells": {"Ag 4d": {"electrons_per_atom": 9.8, "centre_eV": -5.29, "lower_mark_eV": -5.9, "upper_mark_eV": -4.5}, "Sn 5s": {"electrons_per_atom": 1.7, "centre_eV": -7.41, "lower_mark_eV": -8.8, "upper_mark_eV": -3.0}, "Sn 5p": {"electrons_per_atom": 3.7, "centre_eV": -2.22, "lower_mark_eV": -5.4, "upper_mark_eV": -0.4}}, "states_at_the_fermi_level_per_eV_per_atom": 0.42, "mean_states_per_eV_per_atom_in_ranges_from_the_fermi_level": {"−1.5 to 0 eV": 0.42, "−0.3 to 0 eV": 0.47, "0 to 0.3 eV": 0.42, "0 to 1.5 eV": 0.27}, "shares_at_the_fermi_level_percent": {"Sn 5p": 64, "Sr 4d": 19, "Ag 4d": 6, "Sn 5s": 2, "the rest": 9}, "states_at_the_fermi_level_per_eV_per_atom_of_its_element": {"Sr 4d": 0.48, "Ag 4d": 0.08, "Sn 5s": 0.02, "Sn 5p": 0.81}}, "ground_state": {"method": "r²SCAN", "program": "our DFT code", "energy_above_hull_meV_per_atom": 44, "magnetic_order": "none"}, "notes_on_the_results": {"notes": ["Within 1.5 eV of the Fermi level the density of states, per eV and atom and averaged over about 0.1 eV, is highest (0.49) at the lower end of that range. Within 1.5 eV of the Fermi level it is lowest (0.14) at +0.95 eV."]}, "run_times": {"this_property": ["Our DFT code, r²SCAN single point with density of states, 2 runs (6 atoms, 405 k-points, 2,304-point k-mesh for the density of states): 12 to 14 s each on 16 vCPUs (AMD EPYC).", "Of these, the runs added for the analysis of the shells (methods run: r²SCAN) used 3.7 vCPU-minutes.", "Of these, the runs added for the analysis of the Fermi level (methods run: r²SCAN) used 3.2 vCPU-minutes.", "A calculation may also rest on runs that weren't added for it."]}}